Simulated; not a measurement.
{"property": "binding energies and charge levels of a defect pair", "host": "4H-SiC", "formula": "SiC", "space_group": "P6_3mc", "defect": "Al on a site of Si next to an interstitial H", "symbol": "Al_Si–H_i", "method": "The defects' values and the gaps are calculated by DFT, and not measured. The main ones are the hybrid HSE06's, with r²SCAN's beside them where those were obtained. The program is the DFT code, a plane-wave PAW code, at 420 eV, with one mean-value k-point in each supercell. In every functional the cell is held at r²SCAN's lattice, and the host's sites and the distances between them are r²SCAN's. At each charge r²SCAN relaxed many starts in the small cell (sites, bonds made or broken, spins and random moves), and the best of those in the main cell. HSE06 then relaxed the best few at the charges that might be stable, with further starts where a carrier might settle on one atom. In the main cell the lowest states' energies add r²SCAN's change from that k-point to a 2×2×2 mesh. Charged cells have Kumagai and Oba's correction (Phys. Rev. B 89, 195205), by our own code, with the static permittivity. Band edges are the perfect crystal's in the same functional, a hybrid's from a coarse mesh plus r²SCAN's change to a fine one, and they aren't shifted to the measured gap. As a check of the size, r²SCAN's lowest structures were relaxed again in the large cell. There is no spin–orbit coupling, dispersion term or vibrational energy. Each run's spin is collinear and fixed. Open shells with no net spin were tried only on dangling bonds in a covalent crystal, or where some moments had turned over by themselves. Holes on separate anions were mostly tried only with parallel spins, so their net spin is undecided.", "known_error": "Against 60 measured levels of pairs, most of them in Si and none a deep one in an oxide, this method's HSE06 missed by 0.09 eV on average and by at most 0.42, so close levels or spins may be in the wrong order, and 14 of the 60 came out metastable or at or beyond a band's edge. Against 18 measured binding energies HSE06 missed by 0.21 eV on average and by at most 0.74, nearly always binding too strongly. Other functionals' values weren't checked against measurements. Levels in wide-gap oxides and nitrides are probably less sure, since they move with the share of exact exchange. The large cell moved about 95% of r²SCAN's levels and bindings by 0.09 eV or less, though it tends to move a layered host's further. Searching 61 defects again, with three times the random moves, found a lower state in HSE06 for 5 of them, by 0.2 to 0.5 eV, and at 7 of 183 stable charges.", "definitions": "The two parts are nearest neighbours of their kinds of site, and an interstitial lies beside its partner or on an atom beside it. A binding energy is the separate parts' energy less the pair's, so it's positive where they attract. At a fixed charge the parts share it in the cheapest way that their counted states allow, which may leave a hole (h⁺) or an electron (e⁻) to the crystal. At a given Fermi level each has its own stable charge, and electrons come and go at that level. A neutral defect is the lowest of its neutral state and its charged ones with their carriers given to the crystal, at the band's edge or self-trapped. Each charge has the lowest sites, shape and spin that were found for it, so a level may join states on unlike sites. Levels are thermodynamic. Stable charges, structures and unlabelled values are HSE06's. A level at or just beyond an edge is of a localised state, and may lie inside the real gap, above all where HSE06's is too narrow. Another functional's values are for the same charges, from its own valence band, and may lie outside its own gap. They're left out where no such state was obtained in it, or its lowest isn't counted. A state isn't counted if a carrier has over 30% of its weight spread on the far half of the atoms, so shallow, hydrogen-like levels are missing, and such a donor or acceptor shows as charged across the gap. Nor is one in which the host breaks down at an extreme charge, by joining its anions with more holes than the parts bring or by further atoms leaving their sites, though most that have a milder charge's shape do count, as do most pairs with v_O at +2. Such states weren't searched in full. A state's energy is its cell's less the perfect cell's, with its electrons exchanged at the valence band's top and no reservoir for its atoms. Its nearest atoms are in Å from its middle. An atom's moment is the spin in its share of the cell, which can be a neighbour's dangling bond's. A small v is a vacancy.", "notes_with_values_in_HSE06_unless_they_name_another_method": [], "band_gap_eV": {"HSE06": 3.14, "r2SCAN": 2.6}, "binding_energies": {"at_fixed_charge": [{"reaction": "Al_Si(-1) + H_i(+1) → Al_Si–H_i(0)", "binding_eV": {"HSE06": 1.24, "r2SCAN": 1.23, "r2SCAN_in_the_large_cell": 1.23}}, {"reaction": "Al_Si(-1) + H_i(-1) → Al_Si–H_i(-2)", "binding_eV": {"HSE06": -0.39, "r2SCAN": -0.39, "r2SCAN_in_the_large_cell": -0.38}}], "by_fermi_level_in_HSE06": [{"fermi_level": "the valence band's top", "reaction": "Al_Si(0) + H_i(+1) + e⁻ → Al_Si–H_i(0)", "binding_eV": {"HSE06": 1.08}}, {"fermi_level": "mid-gap", "reaction": "Al_Si(-1) + H_i(+1) → Al_Si–H_i(0)", "binding_eV": {"HSE06": 1.24}}, {"fermi_level": "the conduction band's bottom", "reaction": "Al_Si(-1) + H_i(-1) → Al_Si–H_i(-2)", "binding_eV": {"HSE06": -0.39}}], "between_neutral_defects_in_HSE06": {"binding_eV": {"HSE06": 3.42}, "with_their_carriers_in_the_crystal": []}}, "stable_charges_in_HSE06": [0, -2], "charge_transition_levels": [{"transition": "(0/-2)", "above_valence_band_eV": {"HSE06": 2.59, "r2SCAN": 2.15, "r2SCAN_in_the_large_cell": 2.14}, "below_conduction_band_in_HSE06_eV": 0.55}], "levels_of_metastable_charges_between": [{"transition": "(-1/-2)", "above_valence_band_eV": {"HSE06": 1.64, "r2SCAN": 1.3}, "below_conduction_band_in_HSE06_eV": 1.5}], "parts_alone": {"Al_Si": {"stable_charges_in_HSE06": [0, -1], "charge_transition_levels": [{"transition": "(0/-1)", "above_valence_band_eV": {"HSE06": 0.16}, "below_conduction_band_in_HSE06_eV": 2.98}]}, "H_i": {"stable_charges_in_HSE06": [1, -1], "charge_transition_levels": [{"transition": "(+1/-1)", "above_valence_band_eV": {"HSE06": 1.77, "r2SCAN": 1.34, "r2SCAN_in_the_large_cell": 1.34}, "below_conduction_band_in_HSE06_eV": 1.37}], "levels_of_metastable_charges_between": [{"transition": "(+1/0)", "above_valence_band_eV": {"HSE06": 2.34, "r2SCAN": 1.88, "r2SCAN_in_the_large_cell": 1.88}, "below_conduction_band_in_HSE06_eV": 0.8}, {"transition": "(0/-1)", "above_valence_band_eV": {"HSE06": 1.2, "r2SCAN": 0.81, "r2SCAN_in_the_large_cell": 0.8}, "below_conduction_band_in_HSE06_eV": 1.94}]}}, "states": [{"method": "HSE06, with r²SCAN's change to the finer mesh in its energy", "charge": 0, "stable_for_fermi_levels_eV": [0.0, 2.59], "net_spin_μB": 0, "structure": "One Al lies 0.42 Å from a 4-fold site of Si, with 1 H at 1.72 Å and 3 C at 1.90 to 1.95 Å. One H lies between the sites, with 1 C at 1.10 Å. Those two atoms are 1.72 Å apart.", "energy_eV": {"HSE06": 84.331}, "of_which_Kumagai_Oba_correction_eV": 0, "nearest_atoms": ["Al -0.32 -0.18 -0.78", "H 0.32 0.18 0.78", "C -0.21 -0.12 1.69", "C -1.92 0.80 -1.05", "C -0.26 -2.06 -1.04", "C 1.36 0.78 -1.03", "Si 1.33 -1.06 2.23", "Si -0.26 1.68 2.23", "C 2.82 -0.15 1.53", "C 1.28 2.52 1.53"], "next_state_found": {"method": "HSE06, with r²SCAN's change to the finer mesh in its energy", "higher_by_eV": {"HSE06": 0.07}, "net_spin_μB": 0, "structure": "One Al lies on a 4-fold site of Si, with 1 H at 1.70 Å and 4 C at 1.91 to 2.28 Å. One H lies between the sites, with 1 C at 1.11 Å. Those two atoms are 1.70 Å apart."}}, {"method": "HSE06, with r²SCAN's change to the finer mesh in its energy", "charge": -1, "stable_for_fermi_levels_eV": null, "net_spin_μB": 1, "structure": "One Al lies on a 4-fold site of Si, with 4 C at 1.97 to 1.99 Å and 1 H at 2.38 Å. One H lies between the sites, with 3 Si at 1.94 to 2.02 Å and 4 C at 2.06 to 2.30 Å. Those two atoms are 2.38 Å apart. Its largest moments, in μB, are 0.47 on H.", "energy_eV": {"HSE06": 87.868}, "of_which_Kumagai_Oba_correction_eV": 0.164}, {"method": "HSE06, with r²SCAN's change to the finer mesh in its energy", "charge": -2, "stable_for_fermi_levels_eV": [2.59, 3.14], "net_spin_μB": 0, "structure": "One Al lies on a 4-fold site of Si, with 4 C at 1.98 to 1.99 Å. One H lies between the sites, with 3 Si at 1.75 to 1.78 Å. Those two atoms are 2.60 Å apart.", "energy_eV": {"HSE06": 89.507}, "of_which_Kumagai_Oba_correction_eV": 0.653, "nearest_atoms": ["Al 0.77 -0.44 0.95", "H -0.77 0.44 -0.95", "Si -2.19 1.27 -1.53", "Si -0.77 -1.24 -1.53", "Si 0.68 1.29 -1.53", "C 0.79 1.43 0.33", "C -0.85 -1.40 0.33", "C 2.39 -1.38 0.29", "C 0.78 -0.45 2.94", "C -2.32 1.34 0.36", "C 0.82 -0.47 -2.23", "C -0.76 2.28 -2.25", "C -2.36 -0.48 -2.25", "Si -2.30 -0.46 0.95", "Si -0.75 2.22 0.95"], "next_state_found": {"method": "HSE06, with r²SCAN's change to the finer mesh in its energy", "higher_by_eV": {"HSE06": 0.02}, "net_spin_μB": 0, "structure": "One Al lies on a 4-fold site of Si, with 1 H at 1.83 Å and 4 C at 1.98 to 2.03 Å. One H lies between the sites, with 3 Si at 1.80 Å and 1 Al at 1.83 Å. Those two atoms are 1.83 Å apart."}}], "search": {"charges_tried": [-4, -3, -2, -1, 0, 1, 2], "r2SCAN_relaxations_in_the_small_cell": 370, "r2SCAN_relaxations_in_the_main_cell": 28, "HSE06_relaxations": 9}, "host_crystal": {"lattice": "relaxed in r²SCAN", "primitive_cell_Å": ["3.0775 0.0000 0.0000", "-1.5388 2.6652 0.0000", "0.0000 0.0000 10.0765"], "atoms_Å": ["Si 0.0000 0.0000 10.0762", "Si 0.0000 0.0000 5.0380", "Si 0.0000 1.7768 2.5194", "Si 1.5388 0.8884 7.5577", "C 0.0000 0.0000 1.8885", "C 0.0000 0.0000 6.9268", "C 0.0000 1.7768 4.4143", "C 1.5388 0.8884 9.4526"], "static_permittivity_in_r2SCAN_xx_yy_zz": [9.7, 9.7, 10.4], "supercells": {"small": {"atoms": 96, "nearest_image_Å": 10.7}, "main": {"atoms": 160, "nearest_image_Å": 12.3, "matrix": [[0, 4, 0], [2, -1, -1], [-5, -2, 0]], "k_point": [0.188, 0.145, 0.25]}, "large": {"atoms": 320, "nearest_image_Å": 15.9}}}, "run_times": ["search of many r²SCAN relaxations, four at a time, in the small cell, 11 runs (96 to 97 atoms): 415 to 1,080 s each on 16 vCPUs (AMD EPYC).", "r²SCAN relaxation, in the main cell, 29 runs: 25 to 82 s each on 8 vCPUs (AMD EPYC).", "HSE06 band edges, in the primitive cell (8 atoms): 8 s on 32 vCPUs (AMD EPYC).", "r²SCAN band edges, in the primitive cell, 2 runs (8 atoms): 6 to 10 s each on 32 vCPUs (AMD EPYC).", "HSE06 relaxation, in the main cell, 10 runs: 5 to 9 s each on one H100.", "r²SCAN single point, in the main cell on 2×2×2 k-points, 18 runs: 27 to 76 s each on 16 vCPUs (AMD EPYC).", "r²SCAN single point, in the main cell, 7 runs: 23 to 48 s each on 8 vCPUs (AMD EPYC).", "r²SCAN relaxation, in the large cell: 31 s on 32 vCPUs (AMD EPYC).", "r²SCAN relaxation, in the large cell, 2 runs: 4 to 5 s each on one H100."]}